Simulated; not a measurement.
{"formula": "Cs4Sn3Br10", "space_group": "I4/mmm", "property": "electric field gradients and quadrupole couplings", "method": {"name": "r²SCAN+rVV10", "program": "dft", "known_error": "In our tests on 74 crystals, 83 quadrupole couplings of various elements lay typically 10% from the measured ones, and within 25% four times in five, though small ones can be far off."}, "notes": ["The gradients are for atoms at rest. Vzz is the tensor's principal value of largest size. A coupling is the size of eQVzz/h, for the isotope's tabulated quadrupole moment Q (Stone, IAEA, INDC(NDS)-0833, 2021). A site's number counts its element's sites in the structure's order.", "Spin–orbit coupling is left out, which can move the gradients at and beside Sn. In our tests it moved some heavy elements' by next to nothing, and Bi's in Bi₂Se₃ by over half.", "The remaining notes are on the crystal's structure and ground state.", "With spin–orbit coupling a gap in r²SCAN+rVV10 is usually too narrow, so it needn't be nearer the real one than the gap without."], "caution": "The crystal's structure or ground state is in some doubt; see the notes after the results.", "structure": {"cell": {"a": 5.769, "c": 40.776}, "sites": [["Cs", "4e", 0, 0, 0.3008], ["Cs", "4e", 0, 0, 0.4317], ["Sn", "2a", 0, 0, 0], ["Sn", "4e", 0, 0, 0.1432], ["Br", "4c", 0, 0.5, 0], ["Br", "4e", 0, 0, 0.0709], ["Br", "4e", 0, 0, 0.2138], ["Br", "8g", 0, 0.5, 0.1396]], "relaxed_in": "r²SCAN+rVV10", "starting_structure": "a calculated one from the Alexandria database"}, "values": {"sites": {"Cs1": {"Vzz_1e21_V_per_m2": -2.93, "asymmetry": 0.0, "isotope": "133Cs", "quadrupole_coupling_size_MHz": 0.243, "highest_NQR_line_MHz": 0.052}, "Cs2": {"Vzz_1e21_V_per_m2": 0.72, "asymmetry": 0.0, "isotope": "133Cs", "quadrupole_coupling_size_MHz": 0.059, "highest_NQR_line_MHz": 0.013}, "Sn1": {"Vzz_1e21_V_per_m2": -0.34, "asymmetry": 0.0}, "Sn2": {"Vzz_1e21_V_per_m2": -0.37, "asymmetry": 0.0}, "Br1": {"Vzz_1e21_V_per_m2": 22.6, "asymmetry": 0.05, "Vzz_axis": "at right angles to c (towards a neighbouring Sn)", "isotope": "79Br", "quadrupole_coupling_size_MHz": 168, "highest_NQR_line_MHz": 84.2}, "Br2": {"Vzz_1e21_V_per_m2": 21.2, "asymmetry": 0.0, "Vzz_axis": "along c (towards a neighbouring Sn)", "isotope": "79Br", "quadrupole_coupling_size_MHz": 158, "highest_NQR_line_MHz": 79.0}, "Br3": {"Vzz_1e21_V_per_m2": 13.2, "asymmetry": 0.0, "Vzz_axis": "along c (towards a neighbouring Sn)", "isotope": "79Br", "quadrupole_coupling_size_MHz": 98.7, "highest_NQR_line_MHz": 49.4}, "Br4": {"Vzz_1e21_V_per_m2": 22.3, "asymmetry": 0.08, "Vzz_axis": "at right angles to c (towards a neighbouring Sn)", "isotope": "79Br", "quadrupole_coupling_size_MHz": 166, "highest_NQR_line_MHz": 83.2}}}, "ground_state": {"method": "r²SCAN+rVV10", "program": "dft", "energy_above_hull_meV_per_atom": 7, "magnetic_order": "none"}, "notes_on_the_results": {"notes": ["By Löwdin's projections, Br1's p orbital along the axis of Vzz holds 1.63 electrons, and the two across it 1.88 each on average; Br2's p orbital along the axis of Vzz holds 1.64 electrons, and the two across it 1.89 each on average; Br4's p orbital along the axis of Vzz holds 1.63 electrons, and the two across it 1.87 each on average. These counts move charge from anions to cations, so they compare only between sites with like neighbours, and to about 0.03 electron. In our tests such counts followed large changes of a gradient, but not always those of about 10%.", "The remaining notes are on the crystal's structure and ground state.", "At its size, the gap in r²SCAN+rVV10 is typically 20 to 40% too narrow, by our tests, and can be under half the real one."]}, "run_times": {"this_property": ["r²SCAN+rVV10 single point with electric field gradients (17 atoms, 81 k-points): 21 s on 16 vCPUs (Intel Xeon).", "r²SCAN+rVV10 single point (17 atoms, 81 k-points): 17 s on 16 vCPUs (Intel Xeon).", "Together these used 10 vCPU-minutes."]}}